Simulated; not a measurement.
{"title": "Ru dissolved in HfN", "series": ["Guests in HfN, between the sites", "Guests in HfN, on the Hf site", "Guests in HfN, on the N site", "Ru in conducting nitrides, between the sites", "Ru in conducting nitrides, on a metal's site", "Ru in conducting nitrides, on a non-metal's site"], "method": "Plane-wave PAW DFT in our DFT code, in a neutral periodic cell of the ideal crystal, of fixed size, at 0 K, with no zero-point energy or spin–orbit coupling. The learned potential PET-OMat-S 1.0 proposed starting structures, and gives none of the values. r²SCAN relaxed them with quicker settings: a 2×2×2 k-mesh, a smearing of 0.2 eV, coarser grids, larger cores for a host's late metals, and plane waves that fade out around 390 eV. r²SCAN's energies are single points at those structures, on a 6×6×6 mesh (interpolated from a coarser one) with that cutoff at 510 eV and a search for lower electronic and magnetic states, and are extrapolated from a smearing of 0.1 eV to none. PBEsol, RPBE and optB86b-vdW gave single points on the coarse mesh, with spin only where r²SCAN has moments and with those structures stretched to each one's own lattice, and take r²SCAN's correction for the mesh.", "definitions": "A solution energy is that of putting one guest atom in the crystal, and is positive where that costs energy. The guest comes from hexagonal close-packed Ru. A removed host atom goes to a reservoir at either of two limits. Each is where the host meets that pure element (hexagonal close-packed Hf; N₂ gas) or, if that comes first, where the other element's vacancies cost nothing. Each method has its own limits, which are named as in r²SCAN. These are outer bounds, which ignore antisites, the host's other compounds and any that the guest would form. A relaxation volume is by how much the defect would swell a free crystal, from the cell's pressure. The strain energy is roughly what that swelling would take off the solution energy, and hasn't been taken off. A route's highest saddle includes the making of any vacancy, and so is its activation energy in equilibrium, along its easiest direction. Routes and sites that aren't listed aren't compared, and may be lower.", "known_errors": "These solution energies haven't been checked against measurements. Interstitials' barriers in compounds haven't been checked against measurements. In compounds, activation energies were on average 51% off the measured ones, and 9 of 10 were too high. That misses our mark for the values. In tests, a final mesh 1.6 times as dense moved 9 solution energies by 0.03 eV on average (0.9% of their size, and 0.06 eV at most). Cells of twice the size moved 15 solution energies by 0.05 eV on average (1.4% of their size, and 0.19 eV at most). VASP in our DFT code's place moved 9 solution energies by 0.01 eV on average (0.3% of their size, and 0.03 eV at most).", "doubts": ["Some of these results are doubtful; see the notes after them."], "host": {"name": "HfN", "structure": "rock salt", "space_group": "Fm-3m (225)", "r²SCAN lattice constants, Å": [4.526, 4.526, 4.526], "r²SCAN bulk modulus, GPa": 282, "supercell": "128 sites, at least 12.8 Å from their images", "formation energy, eV per atom": {"r²SCAN": -1.88, "PBEsol": -1.88, "RPBE": -1.46, "optB86b-vdW": -1.88}, "r²SCAN mean Bader charges, e": {"Hf": 2.02, "N": -2.02}, "r²SCAN chemical potentials, in eV from the pure elements'": {"Hf-rich (where N vacancies cost nothing)": {"Hf": -0.43, "N": -3.33}, "N-rich (where Hf vacancies cost nothing)": {"Hf": -1.31, "N": -2.44}}}, "sites": {"on the Hf site": {"solution energy, eV": {"against pure Hf": {"r²SCAN": 4.04, "PBEsol": 4.74, "RPBE": 3.84, "optB86b-vdW": 4.46}, "Hf-rich (where N vacancies cost nothing)": {"r²SCAN": 3.61, "PBEsol": 4.39, "RPBE": 3.47, "optB86b-vdW": 4.14}, "N-rich (where Hf vacancies cost nothing)": {"r²SCAN": 2.73, "PBEsol": 2.49, "RPBE": 2.71, "optB86b-vdW": 2.48}}, "agreement": "r²SCAN, PBEsol, RPBE and optB86b-vdW put its value against pure Hf from 3.84 to 4.74 eV, a spread of 22% of r²SCAN's value.", "in r²SCAN": {"guest's nearest atoms' distances, Å": {"N": [2.04, 2.05, 2.53, 2.54], "Hf": [2.52]}, "guest's Bader charge, e": -0.07, "guest's Bader volume, Å³": 15.7, "guest's moment, μB": 0.0, "relaxation volume, Å³": 4.0, "those distances in the perfect crystal, Å": {"N": [2.26, 2.26, 2.26, 2.26, 2.26, 2.26]}, "guest's distance from the site, Å": 0.72, "largest move of a host atom, Å": 0.23, "strain energy of the fixed cell, eV": 0.01, "atoms around the guest (x y z from it, Å)": "N 0.00 -0.56 -1.96; N 0.01 1.97 0.58; Hf 0.00 1.79 -1.78; N -2.40 -0.56 0.58; N 2.41 -0.56 0.58; Hf -2.20 -0.49 -1.68; Hf 2.21 -0.48 -1.68; Hf -2.20 1.70 0.50; Hf 2.21 1.69 0.50; N 0.00 -2.90 0.56; N 0.00 -0.54 2.91; Hf 0.00 -2.74 -1.68; Hf 0.00 1.70 2.76; N -2.28 1.79 -1.77; N 2.28 1.79 -1.77"}}, "on the N site": {"solution energy, eV": {"against pure N": {"r²SCAN": 7.39, "PBEsol": 7.69, "RPBE": 6.5, "optB86b-vdW": 7.47}, "Hf-rich (where N vacancies cost nothing)": {"r²SCAN": 4.06, "PBEsol": 4.28, "RPBE": 3.95, "optB86b-vdW": 4.03}, "N-rich (where Hf vacancies cost nothing)": {"r²SCAN": 4.95, "PBEsol": 6.18, "RPBE": 4.72, "optB86b-vdW": 5.69}}, "agreement": "r²SCAN, PBEsol, RPBE and optB86b-vdW put its value against pure N from 6.50 to 7.69 eV, a spread of 16% of r²SCAN's value.", "in r²SCAN": {"guest's nearest atoms' distances, Å": {"Hf": [2.42, 2.42, 2.42, 2.42, 2.42, 2.42]}, "guest's Bader charge, e": -2.01, "guest's Bader volume, Å³": 19.6, "guest's moment, μB": 0.0, "relaxation volume, Å³": 15.9, "those distances in the perfect crystal, Å": {"Hf": [2.26, 2.26, 2.26, 2.26, 2.26, 2.26]}, "guest's distance from the site, Å": 0.0, "largest move of a host atom, Å": 0.15, "strain energy of the fixed cell, eV": 0.15, "atoms around the guest (x y z from it, Å)": "Hf 0.00 -2.42 0.00; Hf 0.00 0.00 2.42; Hf 2.42 0.00 0.00; Hf 0.00 2.42 0.00; Hf 0.00 0.00 -2.42; Hf -2.42 0.00 0.00; N -2.31 0.00 -2.31; N 2.31 2.31 0.00; N 0.00 2.31 2.31; N 0.00 -2.31 -2.31; N 2.31 0.00 2.31; N -2.31 -2.31 0.00; N -2.31 2.31 0.00; N 0.00 2.31 -2.31; N 2.31 0.00 -2.31; N 2.31 -2.31 0.00; N -2.31 0.00 2.31; N 0.00 -2.31 2.31"}}, "added, as an interstitial": {"solution energy, eV": {"r²SCAN": 9.14, "PBEsol": 9.52, "RPBE": 8.69, "optB86b-vdW": 9.28}, "agreement": "r²SCAN, PBEsol, RPBE and optB86b-vdW put it from 8.69 to 9.52 eV, a spread of 9% of r²SCAN's value.", "in r²SCAN": {"form": "The guest is on a site of N, 0.17 Å from its centre. An atom of N lies off the sites, 1.95 Å from the guest.", "guest's nearest atoms' distances, Å": {"N": [1.95], "Hf": [2.36, 2.36, 2.36]}, "guest's Bader charge, e": -1.43, "guest's Bader volume, Å³": 17.9, "guest's moment, μB": 0.0, "relaxation volume, Å³": 26.1, "atoms around the guest (x y z from it, Å)": "N -1.12 1.13 -1.12; Hf -0.11 -2.36 -0.11; Hf 2.36 0.11 -0.11; Hf -0.11 0.11 2.36; Hf -0.08 0.08 -2.54; Hf -2.54 0.08 -0.08; Hf -0.07 2.55 -0.07; N -0.12 -2.24 2.24; N 2.24 -2.24 -0.12; N 2.24 0.12 2.24; N -2.41 -2.20 -0.10; N -0.10 -2.20 -2.41; N -0.10 2.41 2.20; N -2.41 0.10 2.20; N 2.20 2.41 -0.10; N 2.20 0.10 -2.41", "strain energy of the fixed cell, eV": 0.4}}}, "compared": {"Hf-rich (where N vacancies cost nothing)": {"lowest of these sites": {"r²SCAN": "Hf site", "PBEsol": "N site", "RPBE": "Hf site", "optB86b-vdW": "N site"}, "each route's highest saddle over the guest on its lowest site, or in a pair with a vacancy where that lies lower, eV": {"as an interstitial": {"r²SCAN": 5.85, "PBEsol": 5.6, "RPBE": 5.56, "optB86b-vdW": 5.55}, "by Hf vacancies": {"r²SCAN": 3.64, "PBEsol": 4.8, "RPBE": 3.26, "optB86b-vdW": 4.51}, "by N vacancies": {"r²SCAN": 3.52, "PBEsol": 3.15, "RPBE": 3.26, "optB86b-vdW": 3.12}}, "such a pair's depth under the lowest site, with its vacancy paid for and with no clusters, eV": {"on N sites": {"r²SCAN": -0.41, "PBEsol": 0.04, "RPBE": -0.45, "optB86b-vdW": 0.02}}, "lowest of these routes": {"r²SCAN": "by N vacancies", "PBEsol": "by N vacancies", "RPBE": "by N vacancies", "optB86b-vdW": "by N vacancies"}}, "N-rich (where Hf vacancies cost nothing)": {"lowest of these sites": {"r²SCAN": "Hf site", "PBEsol": "Hf site", "RPBE": "Hf site", "optB86b-vdW": "Hf site"}, "each route's highest saddle over the guest on its lowest site, eV": {"as an interstitial": {"r²SCAN": 6.74, "PBEsol": 7.35, "RPBE": 6.32, "optB86b-vdW": 7.07}, "by Hf vacancies": {"r²SCAN": 2.76, "PBEsol": 2.75, "RPBE": 2.5, "optB86b-vdW": 2.72}, "by N vacancies": {"r²SCAN": 6.18, "PBEsol": 8.69, "RPBE": 5.56, "optB86b-vdW": 7.96}}, "lowest of these routes": {"r²SCAN": "by Hf vacancies", "PBEsol": "by Hf vacancies", "RPBE": "by Hf vacancies", "optB86b-vdW": "by Hf vacancies"}}}, "notes_on_the_results": {"doubts": ["The route as an interstitial has doubts, which its own record lists.", "The route by Hf vacancies has doubts, which its own record lists."]}, "run_times": ["r²SCAN relaxation of the perfect supercell, in our DFT code (128 atoms): 129 s on 16 vCPUs (AMD EPYC).", "r²SCAN single points at the full cutoff, on the fine mesh with a search for lower electronic states, and on the coarse mesh, in our DFT code, 6 runs (128 to 129 atoms): 49 to 64 s each on one H100.", "single points in PBEsol, RPBE, optB86b-vdW, in our DFT code, 4 runs (128 to 129 atoms): 206 to 2,280 s each on 8 vCPUs (AMD EPYC).", "relaxations of a reference crystal or molecule in each functional, in our DFT code, 8 runs (2 atoms): 8 to 22 s each on 8 vCPUs (AMD EPYC).", "a search for single sites' forms with the learned potential PET-OMat-S 1.0, which only proposes structures, 2 runs (128 atoms): 168 to 261 s each on 4 vCPUs (AMD EPYC).", "r²SCAN relaxations of one site, in our DFT code, 2 runs (128 atoms): 380 to 2,478 s each on 8 vCPUs (AMD EPYC, Intel Xeon).", "r²SCAN single points at the full cutoff, on the fine mesh with a search for lower electronic states, and on the coarse mesh, in our DFT code (128 atoms): 3,191 s on 32 vCPUs (Intel Xeon).", "a search for forms and paths with the learned potential PET-OMat-S 1.0, which only proposes structures (129 atoms): 894 s on 8 vCPUs (Intel Xeon).", "a stretch of the search for the lowest path, which is many r²SCAN relaxations and elastic bands, in our DFT code, 6 runs (129 atoms): 81 to 4,122 s each on 16 vCPUs (AMD EPYC, Intel Xeon).", "single points in HSE06, in our DFT code (129 atoms): 88 s on one H200."]}